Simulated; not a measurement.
{"series": "a proton's hop in amorphous InGa₃Zn₂O₈, towards the channel's middle, in a stack of amorphous Al₂O₃ on amorphous InGa₃Zn₂O₈, by its depth at interface 2, amorphous InGa₃Zn₂O₈ over amorphous Al₂O₃", "what_changes": "its depth, and with it the local bonds and strain, which differ from site to site", "about": "These values are gathered from the members' own records, and the series may have further members that aren't given here. A pair of members is compared in the methods that have both. The methods disagree on it if two put it in opposite orders, each by more than any stated margin, and it's otherwise too close to tell if one is within that margin. Signs are counted likewise. A percentage is null where the mean size is within the margin. Agreement between methods doesn't show that they're right.", "quantities": [{"quantity": "the barrier from the start, in eV", "methods_and_checks": ["Plane-wave PAW DFT, with waves that fade out about a cutoff of 510 eV and end at 561, the one k-point (¼, ¼, ¼) and 0.01 eV of Gaussian smearing. A learned potential proposed each route, and r²SCAN and HSE06 each relaxed its ends and its elastic band, unless a member's note says otherwise. The other hybrids are single points on HSE06's path, and the other functionals on r²SCAN's. Each member has its own lowest route, so the partner atoms can differ, as well as what the series changes. A route has a start and an end. Each is this route's own local minimum, with the reactants or the products side by side, and their lowest form can lie well under it. Against 10 measured activation energies of H₂'s reaction with dangling bonds and of the H's loss, with zero-point terms, HSE06 was 0.35 eV off on average (16% of their size). That missed our marks, but beat predicting no change between like cases. The others' mean misses were: HISS 0.36 eV (17%), r²SCAN 0.39 eV (18%). At the Si and Ge of a channel, its barriers counted from H₂ in the gas were on average 0.33 eV too low (21%), and its energies to free an H atom 0.48 eV too high (18%). Some of the measured barriers count from H₂ dissolved in the oxide, which could move that first error by 0.1 eV (6%) either way. Those are all in Si, SiGe, SiC or SiO₂, and no other material's, passivant's or step's energy was checked."], "members": [{"member": "at a depth of 0.8 Å (O135, which was bonded to two Ga and one Al)", "note": "In HSE06 and r²SCAN the program warned that an end may lie above its minimum, which would make the barrier from it too low. In HSE06 and r²SCAN the top still has the end's bonds unstretched. They change between other images, where a top of their own wasn't climbed, and could be higher. In HSE06 the path dips at least 0.10 eV under its start on that side of the top, so the barrier from that dip is higher. In r²SCAN the path dips at least 0.09 eV under its start on that side of the top, so the barrier from that dip is higher. In r²SCAN another route's start, with the reactants placed otherwise, lies 0.50 eV under this one's, so the barrier from there is that much higher. The two paths differ in whether O82–Al149 and O82–Al176 change, so some of the functionals' spread may come from that.", "HSE06": 0.24, "HISS": 0.2, "r²SCAN": 0.21}, {"member": "at a depth of 1.6 Å (O128, which was bonded to two Zn and one Ga)", "note": "In r²SCAN another route's end, with the products placed otherwise, lies 0.63 eV under this one's, so the barrier from there is that much higher. The two paths differ in whether Zn46–O136 and Zn46–O77 change, so some of the functionals' spread may come from that.", "HSE06": 0.6, "HISS": 0.69, "r²SCAN": 0.59}, {"member": "at a depth of 2.8 Å (O256, which was bonded to three Ga and one Zn)", "note": "In r²SCAN another route's end, with the products placed otherwise, lies 0.18 eV under this one's, so the barrier from there is that much higher. The two paths differ in whether Zn42–O227, Ga6–O258 and Zn42–O258 change, so some of the functionals' spread may come from that.", "HSE06": 0.37, "HISS": 0.4, "r²SCAN": 0.37}, {"member": "at a depth of 3.9 Å (O87, which was bonded to two Ga and one Zn)", "HSE06": 0.18, "HISS": 0.18, "r²SCAN": 0.18}, {"member": "at a depth of 6.5 Å (O242, which was bonded to two In, one Ga and one Zn)", "note": "In r²SCAN another route's start, with the reactants placed otherwise, lies 0.51 eV under this one's, so the barrier from there is that much higher.", "HSE06": 0.21, "HISS": 0.25, "r²SCAN": 0.19}], "agreement": {"margin": 0.05, "all methods": {"on_each_member's_sign": {"agree": 5, "disagree": 0}, "on_each_pair's_order": {"agree": 7, "disagree": 0, "too_close_to_tell": 3}}, "HISS against HSE06": {"on_each_member's_sign": {"agree": 5, "disagree": 0}, "on_each_pair's_order": {"agree": 7, "disagree": 0, "too_close_to_tell": 3}, "mean_difference": 0.024, "mean_absolute_difference_as_percent_of_the_mean_size": 12.5, "mean_absolute_difference_in_changes_between_members_as_percent_of_their_mean_size": 30.0}, "r²SCAN against HSE06": {"on_each_member's_sign": {"agree": 5, "disagree": 0}, "on_each_pair's_order": {"agree": 7, "disagree": 0, "too_close_to_tell": 3}, "mean_difference": -0.012, "mean_absolute_difference_as_percent_of_the_mean_size": 3.8, "mean_absolute_difference_in_changes_between_members_as_percent_of_their_mean_size": 8.0}}}, {"quantity": "the reverse barrier, in eV", "methods_and_checks": ["Plane-wave PAW DFT, with waves that fade out about a cutoff of 510 eV and end at 561, the one k-point (¼, ¼, ¼) and 0.01 eV of Gaussian smearing. A learned potential proposed each route, and r²SCAN and HSE06 each relaxed its ends and its elastic band, unless a member's note says otherwise. The other hybrids are single points on HSE06's path, and the other functionals on r²SCAN's. Each member has its own lowest route, so the partner atoms can differ, as well as what the series changes. A route has a start and an end. Each is this route's own local minimum, with the reactants or the products side by side, and their lowest form can lie well under it. Against 10 measured activation energies of H₂'s reaction with dangling bonds and of the H's loss, with zero-point terms, HSE06 was 0.35 eV off on average (16% of their size). That missed our marks, but beat predicting no change between like cases. The others' mean misses were: HISS 0.36 eV (17%), r²SCAN 0.39 eV (18%). At the Si and Ge of a channel, its barriers counted from H₂ in the gas were on average 0.33 eV too low (21%), and its energies to free an H atom 0.48 eV too high (18%). Some of the measured barriers count from H₂ dissolved in the oxide, which could move that first error by 0.1 eV (6%) either way. Those are all in Si, SiGe, SiC or SiO₂, and no other material's, passivant's or step's energy was checked."], "members": [{"member": "at a depth of 0.8 Å (O135, which was bonded to two Ga and one Al)", "note": "In HSE06 and r²SCAN the program warned that an end may lie above its minimum, which would make the barrier from it too low. In HSE06 and r²SCAN the top still has the end's bonds unstretched. They change between other images, where a top of their own wasn't climbed, and could be higher. In HSE06 the path dips at least 0.10 eV under its start on that side of the top, so the barrier from that dip is higher. In r²SCAN the path dips at least 0.09 eV under its start on that side of the top, so the barrier from that dip is higher. In r²SCAN another route's start, with the reactants placed otherwise, lies 0.50 eV under this one's, so the barrier from there is that much higher. The two paths differ in whether O82–Al149 and O82–Al176 change, so some of the functionals' spread may come from that.", "HSE06": 0.59, "HISS": 0.55, "r²SCAN": 0.56}, {"member": "at a depth of 1.6 Å (O128, which was bonded to two Zn and one Ga)", "note": "In r²SCAN another route's end, with the products placed otherwise, lies 0.63 eV under this one's, so the barrier from there is that much higher. The two paths differ in whether Zn46–O136 and Zn46–O77 change, so some of the functionals' spread may come from that.", "HSE06": 0.05, "HISS": 0.08, "r²SCAN": 0.03}, {"member": "at a depth of 2.8 Å (O256, which was bonded to three Ga and one Zn)", "note": "In r²SCAN another route's end, with the products placed otherwise, lies 0.18 eV under this one's, so the barrier from there is that much higher. The two paths differ in whether Zn42–O227, Ga6–O258 and Zn42–O258 change, so some of the functionals' spread may come from that.", "HSE06": 0.25, "HISS": 0.29, "r²SCAN": 0.18}, {"member": "at a depth of 3.9 Å (O87, which was bonded to two Ga and one Zn)", "HSE06": 0.92, "HISS": 1.03, "r²SCAN": 0.85}, {"member": "at a depth of 6.5 Å (O242, which was bonded to two In, one Ga and one Zn)", "note": "In r²SCAN another route's start, with the reactants placed otherwise, lies 0.51 eV under this one's, so the barrier from there is that much higher.", "HSE06": 0.4, "HISS": 0.47, "r²SCAN": 0.44}], "agreement": {"margin": 0.05, "all methods": {"on_each_member's_sign": {"agree": 4, "disagree": 0, "too_close_to_tell": 1}, "on_each_pair's_order": {"agree": 10, "disagree": 0}}, "HISS against HSE06": {"on_each_member's_sign": {"agree": 4, "disagree": 0, "too_close_to_tell": 1}, "on_each_pair's_order": {"agree": 10, "disagree": 0}, "mean_difference": 0.042, "mean_absolute_difference_as_percent_of_the_mean_size": 13.1, "mean_absolute_difference_in_changes_between_members_as_percent_of_their_mean_size": 16.3}, "r²SCAN against HSE06": {"on_each_member's_sign": {"agree": 4, "disagree": 0, "too_close_to_tell": 1}, "on_each_pair's_order": {"agree": 10, "disagree": 0}, "mean_difference": -0.03, "mean_absolute_difference_as_percent_of_the_mean_size": 10.4, "mean_absolute_difference_in_changes_between_members_as_percent_of_their_mean_size": 13.0}}}, {"quantity": "the reaction energy, in eV", "methods_and_checks": ["Plane-wave PAW DFT, with waves that fade out about a cutoff of 510 eV and end at 561, the one k-point (¼, ¼, ¼) and 0.01 eV of Gaussian smearing. A learned potential proposed each route, and r²SCAN and HSE06 each relaxed its ends and its elastic band, unless a member's note says otherwise. The other hybrids are single points on HSE06's path, and the other functionals on r²SCAN's. Each member has its own lowest route, so the partner atoms can differ, as well as what the series changes. A route has a start and an end. Each is this route's own local minimum, with the reactants or the products side by side, and their lowest form can lie well under it. Against 10 measured activation energies of H₂'s reaction with dangling bonds and of the H's loss, with zero-point terms, HSE06 was 0.35 eV off on average (16% of their size). That missed our marks, but beat predicting no change between like cases. The others' mean misses were: HISS 0.36 eV (17%), r²SCAN 0.39 eV (18%). At the Si and Ge of a channel, its barriers counted from H₂ in the gas were on average 0.33 eV too low (21%), and its energies to free an H atom 0.48 eV too high (18%). Some of the measured barriers count from H₂ dissolved in the oxide, which could move that first error by 0.1 eV (6%) either way. Those are all in Si, SiGe, SiC or SiO₂, and no other material's, passivant's or step's energy was checked."], "members": [{"member": "at a depth of 0.8 Å (O135, which was bonded to two Ga and one Al)", "note": "In HSE06 and r²SCAN the program warned that an end may lie above its minimum, which would make the barrier from it too low. In HSE06 and r²SCAN the top still has the end's bonds unstretched. They change between other images, where a top of their own wasn't climbed, and could be higher. In HSE06 the path dips at least 0.10 eV under its start on that side of the top, so the barrier from that dip is higher. In r²SCAN the path dips at least 0.09 eV under its start on that side of the top, so the barrier from that dip is higher. In r²SCAN another route's start, with the reactants placed otherwise, lies 0.50 eV under this one's, so the barrier from there is that much higher. The two paths differ in whether O82–Al149 and O82–Al176 change, so some of the functionals' spread may come from that.", "HSE06": -0.35, "HISS": -0.35, "r²SCAN": -0.36}, {"member": "at a depth of 1.6 Å (O128, which was bonded to two Zn and one Ga)", "note": "In r²SCAN another route's end, with the products placed otherwise, lies 0.63 eV under this one's, so the barrier from there is that much higher. The two paths differ in whether Zn46–O136 and Zn46–O77 change, so some of the functionals' spread may come from that.", "HSE06": 0.55, "HISS": 0.61, "r²SCAN": 0.55}, {"member": "at a depth of 2.8 Å (O256, which was bonded to three Ga and one Zn)", "note": "In r²SCAN another route's end, with the products placed otherwise, lies 0.18 eV under this one's, so the barrier from there is that much higher. The two paths differ in whether Zn42–O227, Ga6–O258 and Zn42–O258 change, so some of the functionals' spread may come from that.", "HSE06": 0.12, "HISS": 0.1, "r²SCAN": 0.19}, {"member": "at a depth of 3.9 Å (O87, which was bonded to two Ga and one Zn)", "HSE06": -0.73, "HISS": -0.85, "r²SCAN": -0.67}, {"member": "at a depth of 6.5 Å (O242, which was bonded to two In, one Ga and one Zn)", "note": "In r²SCAN another route's start, with the reactants placed otherwise, lies 0.51 eV under this one's, so the barrier from there is that much higher.", "HSE06": -0.19, "HISS": -0.22, "r²SCAN": -0.24}], "agreement": {"margin": 0.05, "all methods": {"on_each_member's_sign": {"agree": 5, "disagree": 0}, "on_each_pair's_order": {"agree": 10, "disagree": 0}}, "HISS against HSE06": {"on_each_member's_sign": {"agree": 5, "disagree": 0}, "on_each_pair's_order": {"agree": 10, "disagree": 0}, "mean_difference": -0.022, "mean_absolute_difference_as_percent_of_the_mean_size": 11.9, "mean_absolute_difference_in_changes_between_members_as_percent_of_their_mean_size": 12.9}, "r²SCAN against HSE06": {"on_each_member's_sign": {"agree": 5, "disagree": 0}, "on_each_pair's_order": {"agree": 10, "disagree": 0}, "mean_difference": 0.014, "mean_absolute_difference_as_percent_of_the_mean_size": 9.8, "mean_absolute_difference_in_changes_between_members_as_percent_of_their_mean_size": 10.2}}}]}